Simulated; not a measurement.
{"formula": "C26H38Ge2N4", "space_group": "P-1", "property": "refractive index and optical absorption", "method": {"name": "r²SCAN+rVV10 by independent particles, moved to HSE06's gap, without excitons, local fields, phonons or spin–orbit coupling", "program": "dft", "known_error": "In our tests on three crystals of molecules or rare-gas atoms the refractive index was 6 to 9% too high, partly because their relaxed cells are denser than the measured ones."}, "notes": ["Local fields, which are strong in a molecule or a molecular ion, would lower the index most along its bonds, and can halve the birefringence.", "The onsets rest on HSE06's gap, which is too narrow in such crystals, and leave out excitons, which lower a real edge and so take back much of that error, or reverse it. In our two tests, that gap lay 0.3 and 0.4 eV above the measured edge of absorption.", "Coordinates of k are in the reciprocal axes of the conventional cell.", "The remaining notes are on the crystal's structure and ground state.", "In a crystal of molecules, the gap in r²SCAN+rVV10 was typically 35 to 45% narrower than by G₀W₀ in our tests."], "values": {"refractive_index_at_long_wavelengths": 1.8, "electronic_permittivity": 3.23, "refractive_index_at_589_nm": 1.88, "refractive_index_at_589_nm_by_polarisation": {"at 50° from c": 1.64, "at 43° from c": 1.87, "at 37° from a": 2.09}, "birefringence_at_long_wavelengths": 0.343, "birefringence_at_589_nm": 0.451, "abbe_number": 11, "onset_of_direct_absorption_at_1_per_μm_eV": 3.43, "onset_above_band_gap_eV": 0.36, "onset_of_direct_absorption_at_10_per_μm_eV": 3.43, "direct_absorption_at_589_nm_per_μm": 0, "efficiency_of_an_ideal_solar_cell_0.5_μm_thick_by_direct_absorption_percent": 1.4}, "structure": {"cell": {"a": 5.765, "b": 6.193, "c": 18.232, "alpha": 98.64, "beta": 91.24, "gamma": 99.88}, "sites": [["N", "2i", 0.0379, 0.0924, 0.3807], ["N", "2i", 0.1039, 0.1411, 0.7427], ["H", "2i", 0.0282, 0.4814, 0.5824], ["H", "2i", 0.0773, 0.8249, 0.838], ["H", "2i", 0.1045, 0.1524, 0.4962], ["H", "2i", 0.1189, 0.4969, 0.2152], ["H", "2i", 0.1078, 0.8827, 0.936], ["H", "2i", 0.1828, 0.6587, 0.1091], ["H", "2i", 0.2093, 0.8929, 0.0632], ["H", "2i", 0.2094, 0.4371, 0.8163], ["H", "2i", 0.2244, 0.6552, 0.5338], ["H", "2i", 0.2001, 0.2796, 1.002], ["H", "2i", 0.2397, 0.9288, 0.1614], ["H", "2i", 0.22, 0.5018, 0.9505], ["H", "2i", 0.296, 0.3239, 0.4461], ["H", "2i", 0.3577, 0.9353, 0.8823], ["H", "2i", 0.4053, 0.2491, 0.8114], ["H", "2i", 0.4087, 0.9771, 0.4534], ["H", "2i", 0.4439, 0.3382, 0.9468], ["H", "2i", 0.4397, 0.4077, 0.2901], ["H", "2i", 0.4079, 0.3493, 0.5925], ["Ge", "2i", 0.2018, 0.8931, 0.6885], ["C", "2i", 0.0394, 0.5772, 0.5363], ["C", "2i", 0.0752, 0.7856, 0.2921], ["C", "2i", 0.1112, 0.2445, 0.449], ["C", "2i", 0.1216, 0.1756, 0.8833], ["C", "2i", 0.143, 0.8261, 0.1125], ["C", "2i", 0.1567, 0.9196, 0.3612], ["C", "2i", 0.1695, 0.9411, 0.8849], ["C", "2i", 0.1782, 0.6008, 0.2676], ["C", "2i", 0.2179, 0.2603, 0.8124], ["C", "2i", 0.2539, 0.3329, 0.9494], ["C", "2i", 0.3436, 0.8708, 0.4019], ["C", "2i", 0.3611, 0.5514, 0.3097], ["C", "2i", 0.4455, 0.687, 0.3761]], "relaxed_in": "r²SCAN+rVV10", "starting_structure": "a measured one from the Crystallography Open Database"}, "ground_state": {"method": "r²SCAN+rVV10", "program": "dft", "energy_above_hull_meV_per_atom": 110, "magnetic_order": "none"}, "notes_on_the_results": {"notes": ["Every transition is moved up by 0.64 eV, which makes the least direct gap 3.43 eV, as in HSE06. The band gap in HSE06 is 3.07 eV, and without phonons nothing is absorbed between the two.", "The transition across r²SCAN+rVV10's least direct gap, at a point near k = (0.06, −0.48, 0.03), is allowed: its Kane energy 2|p|²/m is 1.41 eV, as a mean over polarisations. That is summed over the 2 transitions within about 0.03 eV of the lowest. Another strong transition lies only 0.06 eV higher, and isn't counted.", "Some polarisation reaches 1 per μm at 3.43 eV, and at 3.62 eV all of them do, a spread of 0.20 eV. The first polarisation lies at 38° from b and the last at 22° from c, 86° apart.", "Up to 10 eV, the mean ε₂, smoothed by 0.1 eV, has 5 peaks, of which the lowest in energy and the most prominent are 4.0 at 3.6 eV, 2.2 at 5.0 eV, 1.6 at 5.8 eV and 2.0 at 7.2 eV.", "Sunlight (AM1.5G) offers 1.5 mA/cm² above the band gap of 3.07 eV, of which a film 500 nm thick on a mirror, with no reflection at its front, absorbs 0.6 by direct transitions. With only the radiative loss of a perfect absorber with that gap, a film's efficiency would be 1.4%. With so indirect a gap a real film also absorbs with a phonon's help, as silicon does, and could be far more efficient."]}, "run_times": {"this_property": ["HSE06 single point with band energies (70 atoms, 16 k-points, bands at 5 k-points): 51 s on 32 vCPUs (Intel Xeon).", "r²SCAN+rVV10 single point with independent-particle optics (70 atoms, 32 k-points, 16-point k-mesh for the optics, 255 bands, k·p interpolation between the k-points): 25 s on 16 vCPUs (AMD EPYC).", "r²SCAN+rVV10 single point with independent-particle optics (70 atoms, 32 k-points, 1 k-point for the optics, 96 empty bands): 23 s on 16 vCPUs (AMD EPYC).", "Together these used 40 vCPU-minutes."]}}